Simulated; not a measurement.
{"formula": "K3Lu(PO4)2", "space_group": "P2_1/m", "property": "infrared spectrum", "method": {"name": "r²SCAN, from the harmonic vibrations at Γ and the Born charges", "program": "dft", "known_error": "In our tests of r²SCAN on 200 measured infrared and Raman lines of 41 crystals, half of the frequencies were within 1.6% and nine in ten within 7%, soft ones worst, but no intensity was compared with a measurement."}, "notes": ["By symmetry, the optical modes are 26Ag + 16Bg, seen in Raman spectra alone; and 15Au + 24Bu, seen in infrared spectra alone.", "Only a few kinds of bond are examined in naming a mode's motion, so it may also stretch others.", "The lines are at their harmonic, transverse frequencies. Stability away from Γ wasn't calculated. Intensities are areas, averaged over directions and for a mole of the formula as it's written. A relative one has the largest as 100, and is null where symmetry forbids the line. Brackets give the direction of the field that is absorbed. Only the main shares of the kinetic energy are given.", "The remaining notes are on the crystal's structure and ground state.", "The gap in r²SCAN is typically 20 to 30% too narrow, by our tests."], "caution": "Some of these results are doubtful; see the notes after them.", "structure": {"cell": {"a": 7.679, "b": 5.605, "c": 9.391, "beta": 92.07}, "sites": [["K", "2e", 0.0012, 0.25, 0.2048], ["K", "2e", 0.2801, 0.25, 0.9223], ["K", "2e", 0.8128, 0.25, 0.5775], ["Lu", "2e", 0.5246, 0.25, 0.2657], ["P", "2e", 0.2825, 0.25, 0.571], ["P", "2e", 0.7275, 0.25, 0.9021], ["O", "2e", 0.1232, 0.25, 0.4705], ["O", "2e", 0.4482, 0.25, 0.4835], ["O", "2e", 0.6645, 0.25, 0.0571], ["O", "2e", 0.9257, 0.25, 0.8994], ["O", "4f", 0.2828, 0.0262, 0.6693], ["O", "4f", 0.3454, 0.5241, 0.1749]], "relaxed_in": "r²SCAN", "starting_structure": "a calculated one from the Materials Project"}, "values": {"infrared_active_lines": 39, "strongest_line_cm-1": 1003, "its_intensity_km_per_mol": 1649, "total_intensity_km_per_mol": 8671, "highest_polar_longitudinal_frequency_cm-1": 1159, "lines": [{"frequency_cm-1": 60, "symmetry": "Ag", "relative_intensity": null, "raman_active": true, "kinetic_energy": "K 41%, O 33%, Lu 23%"}, {"frequency_cm-1": 72, "symmetry": "Bg", "relative_intensity": null, "raman_active": true, "kinetic_energy": "O 62%, K 33%"}, {"frequency_cm-1": 74, "symmetry": "Ag", "relative_intensity": null, "raman_active": true, "kinetic_energy": "O 40%, Lu 36%, K 19%"}, {"frequency_cm-1": 81, "symmetry": "Bu (⊥ b)", "relative_intensity": 0, "raman_active": false, "kinetic_energy": "K 56%, O 33%"}, {"frequency_cm-1": 82, "symmetry": "Bg", "relative_intensity": null, "raman_active": true, "kinetic_energy": "K 82%"}, {"frequency_cm-1": 86, "symmetry": "Au (∥ b)", "relative_intensity": 2, "raman_active": false, "kinetic_energy": "K 82%"}, {"frequency_cm-1": 88, "symmetry": "Bg", "relative_intensity": null, "raman_active": true, "kinetic_energy": "Lu 67%, O 20%"}, {"frequency_cm-1": 91, "symmetry": "Au (∥ b)", "relative_intensity": 0, "raman_active": false, "kinetic_energy": "O 87%", "motion": "turns PO₄ groups"}, {"frequency_cm-1": 98, "symmetry": "Ag", "relative_intensity": null, "raman_active": true, "kinetic_energy": "K 89%"}, {"frequency_cm-1": 100, "symmetry": "Bu (⊥ b)", "relative_intensity": 2, "raman_active": false, "kinetic_energy": "K 76%, Lu 15%"}, {"frequency_cm-1": 105, "symmetry": "Ag", "relative_intensity": null, "raman_active": true, "kinetic_energy": "O 33%, Lu 31%, K 23%"}, {"frequency_cm-1": 113, "symmetry": "Ag", "relative_intensity": null, "raman_active": true, "kinetic_energy": "K 77%, O 20%"}, {"frequency_cm-1": 118, "symmetry": "Bu (⊥ b)", "relative_intensity": 0, "raman_active": false, "kinetic_energy": "K 85%"}, {"frequency_cm-1": 122, "symmetry": "Au (∥ b)", "relative_intensity": 0, "raman_active": false, "kinetic_energy": "K 57%, O 34%"}, {"frequency_cm-1": 131, "symmetry": "Bg", "relative_intensity": null, "raman_active": true, "kinetic_energy": "K 85%"}, {"frequency_cm-1": 135, "symmetry": "Ag", "relative_intensity": null, "raman_active": true, "kinetic_energy": "Lu 41%, K 39%"}, {"frequency_cm-1": 140, "symmetry": "Bu (⊥ b)", "relative_intensity": 9, "raman_active": false, "kinetic_energy": "K 67%"}, {"frequency_cm-1": 143, "symmetry": "Au (∥ b)", "relative_intensity": 2, "raman_active": false, "kinetic_energy": "O 68%, K 28%"}, {"frequency_cm-1": 147, "symmetry": "Ag", "relative_intensity": null, "raman_active": true, "kinetic_energy": "K 57%, O 25%"}, {"frequency_cm-1": 148, "symmetry": "Bu (⊥ b)", "relative_intensity": 3, "raman_active": false, "kinetic_energy": "O 59%, K 33%"}, {"frequency_cm-1": 149, "symmetry": "Ag", "relative_intensity": null, "raman_active": true, "kinetic_energy": "K 81%, O 15%"}, {"frequency_cm-1": 153, "symmetry": "Bg", "relative_intensity": null, "raman_active": true, "kinetic_energy": "O 93%", "motion": "turns PO₄ groups"}, {"frequency_cm-1": 157, "symmetry": "Au (∥ b)", "relative_intensity": 0, "raman_active": false, "kinetic_energy": "K 65%, Lu 18%, O 16%"}, {"frequency_cm-1": 162, "symmetry": "Bu (⊥ b)", "relative_intensity": 1, "raman_active": false, "kinetic_energy": "K 48%, O 46%"}, {"frequency_cm-1": 167, "symmetry": "Bg", "relative_intensity": null, "raman_active": true, "kinetic_energy": "K 61%, O 36%"}, {"frequency_cm-1": 172, "symmetry": "Bu (⊥ b)", "relative_intensity": 3, "raman_active": false, "kinetic_energy": "K 69%, O 18%"}, {"frequency_cm-1": 172, "symmetry": "Ag", "relative_intensity": null, "raman_active": true, "kinetic_energy": "K 49%, O 40%"}, {"frequency_cm-1": 175, "symmetry": "Au (∥ b)", "relative_intensity": 16, "raman_active": false, "kinetic_energy": "O 70%, Lu 23%"}, {"frequency_cm-1": 178, "symmetry": "Ag", "relative_intensity": null, "raman_active": true, "kinetic_energy": "K 54%, O 31%"}, {"frequency_cm-1": 179, "symmetry": "Bu (⊥ b)", "relative_intensity": 2, "raman_active": false, "kinetic_energy": "K 63%, O 23%"}, {"frequency_cm-1": 183, "symmetry": "Au (∥ b)", "relative_intensity": 7, "raman_active": false, "kinetic_energy": "O 73%, K 19%"}, {"frequency_cm-1": 187, "symmetry": "Bg", "relative_intensity": null, "raman_active": true, "kinetic_energy": "O 93%", "motion": "turns PO₄ groups"}, {"frequency_cm-1": 193, "symmetry": "Bu (⊥ b)", "relative_intensity": 7, "raman_active": false, "kinetic_energy": "O 40%, K 26%, Lu 23%"}, {"frequency_cm-1": 194, "symmetry": "Bg", "relative_intensity": null, "raman_active": true, "kinetic_energy": "O 64%, P 18%", "motion": "shifts PO₄ groups"}, {"frequency_cm-1": 194, "symmetry": "Ag", "relative_intensity": null, "raman_active": true, "kinetic_energy": "O 47%, K 32%, P 18%", "motion": "shifts PO₄ groups"}, {"frequency_cm-1": 207, "symmetry": "Au (∥ b)", "relative_intensity": 0, "raman_active": false, "kinetic_energy": "O 83%", "motion": "turns PO₄ groups"}, {"frequency_cm-1": 208, "symmetry": "Bu (⊥ b)", "relative_intensity": 24, "raman_active": false, "kinetic_energy": "O 45%, K 23%, Lu 17%", "motion": "shifts PO₄ groups"}, {"frequency_cm-1": 208, "symmetry": "Bg", "relative_intensity": null, "raman_active": true, "kinetic_energy": "O 66%"}, {"frequency_cm-1": 214, "symmetry": "Ag", "relative_intensity": null, "raman_active": true, "kinetic_energy": "O 48%, P 21%, Lu 20%", "motion": "shifts PO₄ groups"}, {"frequency_cm-1": 233, "symmetry": "Ag", "relative_intensity": null, "raman_active": true, "kinetic_energy": "O 46%, K 26%, P 17%", "motion": "shifts PO₄ groups"}, {"frequency_cm-1": 238, "symmetry": "Bu (⊥ b)", "relative_intensity": 4, "raman_active": false, "kinetic_energy": "O 63%, P 27%", "motion": "shifts PO₄ groups"}, {"frequency_cm-1": 244, "symmetry": "Au (∥ b)", "relative_intensity": 11, "raman_active": false, "kinetic_energy": "O 85%", "motion": "turns PO₄ groups"}, {"frequency_cm-1": 253, "symmetry": "Bg", "relative_intensity": null, "raman_active": true, "kinetic_energy": "O 88%", "motion": "turns PO₄ groups"}, {"frequency_cm-1": 265, "symmetry": "Bu (⊥ b)", "relative_intensity": 8, "raman_active": false, "kinetic_energy": "O 69%, Lu 16%"}, {"frequency_cm-1": 287, "symmetry": "Ag", "relative_intensity": null, "raman_active": true, "kinetic_energy": "O 75%, P 16%"}, {"frequency_cm-1": 390, "symmetry": "Au (∥ b)", "relative_intensity": 0, "raman_active": false, "kinetic_energy": "O 100%", "motion": "bends PO₄ groups"}, {"frequency_cm-1": 394, "symmetry": "Bu (⊥ b)", "relative_intensity": 0, "raman_active": false, "kinetic_energy": "O 99%", "motion": "bends PO₄ groups"}, {"frequency_cm-1": 401, "symmetry": "Ag", "relative_intensity": null, "raman_active": true, "kinetic_energy": "O 99%", "motion": "bends PO₄ groups"}, {"frequency_cm-1": 403, "symmetry": "Au (∥ b)", "relative_intensity": 3, "raman_active": false, "kinetic_energy": "O 99%", "motion": "bends PO₄ groups"}, {"frequency_cm-1": 412, "symmetry": "Bg", "relative_intensity": null, "raman_active": true, "kinetic_energy": "O 100%", "motion": "bends PO₄ groups"}, {"frequency_cm-1": 436, "symmetry": "Bg", "relative_intensity": null, "raman_active": true, "kinetic_energy": "O 100%", "motion": "bends PO₄ groups"}, {"frequency_cm-1": 438, "symmetry": "Bu (⊥ b)", "relative_intensity": 0, "raman_active": false, "kinetic_energy": "O 98%", "motion": "bends PO₄ groups"}, {"frequency_cm-1": 446, "symmetry": "Ag", "relative_intensity": null, "raman_active": true, "kinetic_energy": "O 98%", "motion": "bends PO₄ groups"}, {"frequency_cm-1": 534, "symmetry": "Bu (⊥ b)", "relative_intensity": 6, "raman_active": false, "kinetic_energy": "O 73%, P 26%", "motion": "bends PO₄ groups"}, {"frequency_cm-1": 542, "symmetry": "Ag", "relative_intensity": null, "raman_active": true, "kinetic_energy": "O 76%, P 23%", "motion": "bends PO₄ groups"}, {"frequency_cm-1": 554, "symmetry": "Au (∥ b)", "relative_intensity": 3, "raman_active": false, "kinetic_energy": "O 69%, P 31%", "motion": "bends PO₄ groups"}, {"frequency_cm-1": 562, "symmetry": "Ag", "relative_intensity": null, "raman_active": true, "kinetic_energy": "O 76%, P 24%", "motion": "bends PO₄ groups"}, {"frequency_cm-1": 563, "symmetry": "Bu (⊥ b)", "relative_intensity": 13, "raman_active": false, "kinetic_energy": "O 73%, P 26%", "motion": "bends PO₄ groups"}, {"frequency_cm-1": 565, "symmetry": "Bg", "relative_intensity": null, "raman_active": true, "kinetic_energy": "O 71%, P 28%", "motion": "bends PO₄ groups"}, {"frequency_cm-1": 576, "symmetry": "Au (∥ b)", "relative_intensity": 3, "raman_active": false, "kinetic_energy": "O 66%, P 33%", "motion": "bends PO₄ groups"}, {"frequency_cm-1": 580, "symmetry": "Ag", "relative_intensity": null, "raman_active": true, "kinetic_energy": "O 72%, P 28%", "motion": "bends PO₄ groups"}, {"frequency_cm-1": 580, "symmetry": "Bg", "relative_intensity": null, "raman_active": true, "kinetic_energy": "O 68%, P 31%", "motion": "bends PO₄ groups"}, {"frequency_cm-1": 582, "symmetry": "Bu (⊥ b)", "relative_intensity": 0, "raman_active": false, "kinetic_energy": "O 74%, P 25%", "motion": "bends PO₄ groups"}, {"frequency_cm-1": 605, "symmetry": "Bu (⊥ b)", "relative_intensity": 8, "raman_active": false, "kinetic_energy": "O 70%, P 29%", "motion": "bends PO₄ groups"}, {"frequency_cm-1": 608, "symmetry": "Ag", "relative_intensity": null, "raman_active": true, "kinetic_energy": "O 76%, P 22%", "motion": "bends PO₄ groups"}, {"frequency_cm-1": 949, "symmetry": "Bu (⊥ b)", "relative_intensity": 31, "raman_active": false, "kinetic_energy": "O 90%", "motion": "stretches P–O"}, {"frequency_cm-1": 955, "symmetry": "Ag", "relative_intensity": null, "raman_active": true, "kinetic_energy": "O 92%", "motion": "stretches P–O"}, {"frequency_cm-1": 957, "symmetry": "Au (∥ b)", "relative_intensity": 91, "raman_active": false, "kinetic_energy": "O 57%, P 43%", "motion": "stretches P–O antisymmetrically"}, {"frequency_cm-1": 957, "symmetry": "Bg", "relative_intensity": null, "raman_active": true, "kinetic_energy": "O 57%, P 43%", "motion": "stretches P–O antisymmetrically"}, {"frequency_cm-1": 967, "symmetry": "Bu (⊥ b)", "relative_intensity": 7, "raman_active": false, "kinetic_energy": "O 98%", "motion": "stretches P–O symmetrically"}, {"frequency_cm-1": 977, "symmetry": "Ag", "relative_intensity": null, "raman_active": true, "kinetic_energy": "O 98%", "motion": "stretches P–O symmetrically"}, {"frequency_cm-1": 978, "symmetry": "Au (∥ b)", "relative_intensity": 52, "raman_active": false, "kinetic_energy": "O 60%, P 40%", "motion": "stretches P–O antisymmetrically"}, {"frequency_cm-1": 978, "symmetry": "Bg", "relative_intensity": null, "raman_active": true, "kinetic_energy": "O 59%, P 41%", "motion": "stretches P–O antisymmetrically"}, {"frequency_cm-1": 991, "symmetry": "Ag", "relative_intensity": null, "raman_active": true, "kinetic_energy": "O 62%, P 37%", "motion": "stretches P–O antisymmetrically"}, {"frequency_cm-1": 1003, "symmetry": "Bu (⊥ b)", "relative_intensity": 100, "raman_active": false, "kinetic_energy": "O 68%, P 32%", "motion": "stretches P–O antisymmetrically"}, {"frequency_cm-1": 1028, "symmetry": "Ag", "relative_intensity": null, "raman_active": true, "kinetic_energy": "O 62%, P 38%", "motion": "stretches P–O antisymmetrically"}, {"frequency_cm-1": 1076, "symmetry": "Bu (⊥ b)", "relative_intensity": 50, "raman_active": false, "kinetic_energy": "O 58%, P 42%", "motion": "stretches P–O antisymmetrically"}, {"frequency_cm-1": 1079, "symmetry": "Bu (⊥ b)", "relative_intensity": 46, "raman_active": false, "kinetic_energy": "O 61%, P 39%", "motion": "stretches P–O antisymmetrically"}, {"frequency_cm-1": 1101, "symmetry": "Ag", "relative_intensity": null, "raman_active": true, "kinetic_energy": "O 57%, P 43%", "motion": "stretches P–O antisymmetrically"}, {"frequency_cm-1": 1127, "symmetry": "Bu (⊥ b)", "relative_intensity": 6, "raman_active": false, "kinetic_energy": "O 61%, P 39%", "motion": "stretches P–O antisymmetrically"}, {"frequency_cm-1": 1132, "symmetry": "Ag", "relative_intensity": null, "raman_active": true, "kinetic_energy": "O 57%, P 43%", "motion": "stretches P–O antisymmetrically"}]}, "ground_state": {"method": "r²SCAN", "program": "dft", "energy_above_hull_meV_per_atom": 0, "magnetic_order": "none"}, "notes_on_the_results": {"notes": ["The second strongest line, at 957 cm⁻¹, is 91% as strong as the strongest, so a small error could make them change places.", "The Born charges, as means over directions and each element's atoms, are 1.20 for K, 3.90 for Lu, 3.50 for P and −1.81 for O. A line's dipole needn't follow from the mean Born charges, since their principal values run from −3.24 to −1.16 for O."]}, "run_times": {"this_property": ["r²SCAN DFPT Γ-point phonons, permittivity and Born charges with their ground state (28 atoms, 24 k-points, further k-points of its own for the field's response): 70 s on 16 vCPUs (AMD EPYC)."]}}